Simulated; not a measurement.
{"formula": "Sr2MnZn2As2O2", "space_group": "I4/mmm", "property": "magnetocrystalline anisotropy and orbital moments", "method": {"name": "r²SCAN with spin–orbit coupling, in the projected form, by second variation, summed by tetrahedra", "program": "dft", "known_error": "On 20 ferromagnetic metals in our tests, given their measured structures and orders, it had the measured easy direction for 16 and the anisotropy constant within a factor of two for 10, but another order can reverse its sign. r²SCAN has no unique form for spins that can tilt. On 60 random magnets with small cells, in the DFT code but with smearing, older PAW data and coarser k-meshes, the spin–orbit part in its multicollinear form, which we trust less, differed from the projected form's by a median of 21%, and had the other sign for 6. In the projected form, second variation came within 10% of self-consistent runs for 56 of the 58 of those that had both."}, "notes": ["The anisotropy is for 0 K, and includes the dipolar energy. We haven't tested the orbital moments against measurements.", "The remaining notes are on the crystal's structure and ground state.", "r²SCAN can give a metal moments that are too large, or that the real one lacks, and can choose the wrong order."], "values": {"anisotropy_constant_MJ_per_m3": -0.14, "anisotropy_energy_meV_per_magnetic_atom": -0.14, "easy_plane_at_right_angles_to": "c", "direction_is_clear_of_the_k_point_error": true, "orbital_moments_μB": {"spins along c": {"Mn": -0.001}, "spins along a": {"Mn": 0.002}}}, "structure": {"cell": {"a": 4.136, "c": 18.596}, "sites": [["Sr", "4e", 0, 0, 0.4124], ["Mn", "2a", 0, 0, 0], ["Zn", "4d", 0, 0.5, 0.25], ["As", "4e", 0, 0, 0.1692], ["O", "4c", 0, 0.5, 0]], "relaxed_in": "r²SCAN", "starting_structure": "a calculated one from the Materials Project"}, "ground_state": {"method": "r²SCAN", "program": "dft", "energy_above_hull_meV_per_atom": 10, "magnetic_order": "antiferromagnetic"}, "notes_on_the_results": {"notes": ["In the calculated order, spins are parallel out to 9.25 Å, and opposed in all of the Mn–Mn pairs at 9.75 Å and in all at 11.37 Å. The real crystal's pattern can be another.", "Spin–orbit coupling is added to the collinear state by second variation. In r²SCAN the spin moments within atomic spheres are Mn ±3.92, O ±0.08 μB.", "The spins lie in the plane at right angles to c. Along c they cost 0.140 meV per magnetic atom more, so K = −0.141 MJ/m³, to within about 0.001 from the k-points and how they are summed.", "In meV per magnetic atom, the energy along a less that along c is made of −0.005 from spin–orbit coupling in second variation with smearing, +0.001 from removing the smearing and −0.136 from the dipolar fields between the atoms (without a sample's shape). Half the change in each element's spin–orbit energy is Sr −0.001, Mn −0.018, Zn +0.003, As −0.009, O +0.015. That splits what two elements cause together equally between them, and would add up to the first part if second order were exact.", "Orbital moments are means over a site's atoms, projected on orthogonalised (Löwdin) atomic orbitals, in second variation, and positive where parallel to the atom's spin.", "The dipolar part is summed over the spin density of the run without spin–orbit coupling. It leaves out each atom's field on itself, taking an atom to be all the points that lie nearest to it. With touching spheres as the atoms, it would be −0.103 meV per magnetic atom, in place of −0.136.", "In its projected form, r²SCAN sees the spin density only along the direction that is being tested, so a tilt of the spins away from that direction has no exchange field.", "By the DFT code's own check, second variation's spin–orbit part may be off even in sign, through terms of higher order in the coupling or too coarse a k-mesh.", "The finest k-mesh has 1,296 points. The directions' energies are summed on it by tetrahedra, which have no smearing but converge more slowly with the k-mesh. The density, the spin and orbital moments and the elements' shares have a Gaussian smearing of 0.1 eV. The PAW data and the cutoff, of 594 eV, are the defaults of the DFT code."]}, "run_times": {"this_property": ["r²SCAN single point (18 atoms, 162 k-points, spin-polarised): 32 s on 8 vCPUs (Intel Xeon).", "NumPy and SciPy, dipolar sum over the spin density: 6 s on 8 vCPUs (Intel Xeon).", "r²SCAN single point with force-theorem magnetic anisotropy, continued from the converged state, 2 runs (18 atoms, 162 k-points, spin-polarised): 62 s and 4.0 min (1,296-point k-mesh for the non-self-consistent bands) on 8 vCPUs (Intel Xeon).", "Together these used 45 vCPU-minutes."]}}